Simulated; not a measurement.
{"formula": "Na3PSe4", "space_group": "I-43m", "property": "surface energy and band edges", "of": {"face": "(1 1 0)", "termination": "half a plane of Na, with Se at 0.77 Å beneath it as cut"}, "method": {"name": "r²SCAN on a slab, with HSE06 for the band edges that are marked so", "program": "dft", "known_error": "In our tests on ten faces, ionisation energies were on average 0.4 eV off in HSE06 and 0.8 in r²SCAN, and up to 1.1 and 1.7 too low (MgO), and seven faces' affinities 0.3 and 0.4 eV off on average, and up to 0.9 and 1.2; the surface energy is untested."}, "notes": ["The cut leaves half of one plane on each side, and a face that ends in a whole plane can have very different values.", "The cut breaks 26.5 Na–Se (2.98 to 3.59 Å) bonds per nm², for the two new faces together.", "The slab is bare and stoichiometric. A learned potential (PET-OMat) chose its cut and starting positions, from which r²SCAN relaxed it, with its middle held. A reconstruction may have been missed.", "The remaining notes are on the crystal's structure and ground state.", "The gap in r²SCAN is typically 20 to 30% too narrow, by our tests."], "values": {"surface_energy_J_per_m2": 0.28, "ionisation_energy_eV": 4.3, "electron_affinity_eV": 2.77, "ionisation_energy_hse06_eV": 4.64, "electron_affinity_hse06_eV": 2.56, "gap_at_face_eV": 1.53, "tensile_surface_stress_averaged_over_directions_N_per_m": 0.5, "outer_atoms_move_out_from_slab_middle_A": {"Na": -0.56}}, "structure": {"cell": {"a": 7.306}, "sites": [["Na", "6b", 0, 0.5, 0.5], ["P", "2a", 0, 0, 0], ["Se", "8c", 0.1758, 0.1758, 0.1758]], "relaxed_in": "r²SCAN", "starting_structure": "a calculated one from the Materials Project", "slab": {"atoms": 64, "thickness_A": 20.7, "surface_cell": {"a": 7.31, "b": 10.33, "gamma": 90.0}}}, "ground_state": {"method": "r²SCAN", "program": "dft", "energy_above_hull_meV_per_atom": 0, "magnetic_order": "none"}, "run_times": {"this_property": ["The learned potential PET-OMat, first guess at the structure, which DFT may not use (8 atoms): 18 s on 4 vCPUs (AMD EPYC).", "The learned potential PET-OMat, screening and relaxations of candidate slabs, 3 runs (at most 128 atoms): from 62 s (1 face) to 5.5 min (8 faces) on 16 vCPUs (AMD EPYC), summing to 9.1 min.", "r²SCAN relaxation in a fixed cell, 9 runs (cell with vacuum): from 13 s (24 atoms, 9 k-points, 4 steps) to 4.8 min (128 atoms, 4 k-points, 12 steps) on 16 vCPUs (AMD EPYC), summing to 15 min.", "r²SCAN single point, 9 runs: from 10 s (8 atoms, 63 k-points) to 2.3 min (8 atoms, 1,160 k-points) on 4 vCPUs (AMD EPYC), summing to 6.1 min.", "r²SCAN single point, 10 runs (cell with vacuum): from 22 s (48 atoms, 6 k-points) to 3.6 min (64 atoms, 40 k-points) on 16 vCPUs (AMD EPYC), summing to 19 min.", "r²SCAN single point with band energies, 3 runs (cell with vacuum): from 23 s (40 atoms, 9 k-points, bands at 10 k-points) to 5.4 min (128 atoms, 8 k-points, bands at 10 k-points) on 16 vCPUs (AMD EPYC), summing to 7.7 min.", "r²SCAN single point with band energies, 2 runs (8 atoms, bands at 1 k-point): 5 s (4×4×4 k-mesh) and 6 s (32 k-points) on 4 vCPUs (AMD EPYC).", "HSE06 single point (8 atoms, 4×4×4 k-mesh): 15 s on 16 vCPUs (AMD EPYC).", "HSE06 single point, 2 runs (4 k-points, cell with vacuum): 29 s (24 atoms) and 94 s (48 atoms) on 16 vCPUs.", "Together these used 15 vCPU-hours.", "These runs were for 5 cuts of its faces together."]}}